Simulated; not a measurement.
{"formula": "CaMg2Ti2O7", "space_group": "Cmc2_1", "property": "elastic stiffness", "method": {"name": "r²SCAN, from the stresses under strains of about 1% with the atoms relaxed, at 0 K", "program": "dft", "known_error": "In our tests of r²SCAN on semiconductors and insulators without moments, the bulk modulus was typically 6% from the measured one (167 crystals), and the shear modulus 4%, mostly too high (57)."}, "notes": ["The constants are the independent ones, in Voigt's notation, with x along a and y in the plane of a and b.", "The first three moduli are a polycrystal's, as Hill's means of Reuss's and Voigt's bounds, and they give the sound speeds and the Debye temperature. The hydrostatic bulk modulus is a single crystal's, in the limit of zero pressure. The minimum conductivity is Cahill's estimate of what vibrations alone would carry in the same solid fully disordered, at high temperature, and isn't the crystal's.", "An elastically stable crystal can still have unstable vibrations.", "The remaining notes are on the crystal's structure and ground state.", "In a wide-gap oxide of Ti, V, Nb, Ta, Mo or W, the gap in r²SCAN is typically 0 to 15% below the measured edge of absorption, by our tests."], "values": {"bulk_modulus_GPa": 170, "shear_modulus_GPa": 93.9, "young_modulus_GPa": 238, "poisson_ratio": 0.27, "elastically_stable": true, "elastic_constants_GPa": {"C11": 294, "C12": 99.0, "C13": 125, "C22": 263, "C23": 123, "C33": 286, "C44": 93.4, "C55": 105, "C66": 111}, "density_g_per_cm3": 3.86, "hydrostatic_bulk_modulus_GPa": 170, "bulk_modulus_bounds_GPa": [170, 171], "shear_modulus_bounds_GPa": [93.0, 94.9], "universal_anisotropy_index": 0.11, "bulk_over_shear_modulus": 1.81, "young_moduli_along_x_y_z_GPa": [229, 201, 204], "linear_compressibilities_along_x_y_z_per_TPa": [1.92, 2.3, 1.66], "longitudinal_sound_speed_km_per_s": 8.75, "transverse_sound_speed_km_per_s": 4.93, "mean_sound_speed_km_per_s": 5.49, "debye_temperature_K": 743, "minimum_lattice_thermal_conductivity_W_per_m_K": 2.1}, "structure": {"cell": {"a": 17.934, "b": 5.277, "c": 5.393}, "sites": [["Ca", "4a", 0, 0.2367, 0], ["Mg", "8b", 0.1943, 0.2155, 0.114], ["Ti", "8b", 0.109, 0.2531, 0.5596], ["O", "4a", 0, 0.329, 0.5679], ["O", "8b", 0.0895, 0.0548, 0.2451], ["O", "8b", 0.1279, 0.4316, 0.8657], ["O", "8b", 0.2092, 0.1479, 0.4969]], "relaxed_in": "r²SCAN", "starting_structure": "a calculated one from the Open Quantum Materials Database"}, "ground_state": {"method": "r²SCAN", "program": "dft", "energy_above_hull_meV_per_atom": 51, "magnetic_order": "none"}, "run_times": {"this_property": ["r²SCAN relaxation in a fixed cell for the elastic constants, 7 runs (24 atoms, 72 k-points): from 14 s (1 step) to 43 s (7 steps) on 16 vCPUs (AMD EPYC), summing to 3.6 min."]}}